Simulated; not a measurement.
{"formula": "Hf2Te", "space_group": "C2/m", "property": "relaxed structure and formation energy", "method": {"name": "r²SCAN", "program": "dft", "known_error": "On compounds other than oxides and halides in our tests, it missed measured formation enthalpies by 0.06 eV per atom and volumes by 1.6% on average."}, "notes": ["A learned potential took the relaxation's first steps, and DFT finished it. No distortion of lower symmetry was looked for, except any that an order of spins or orbitals brings, so the crystal may be unstable against one.", "The values with spin–orbit coupling rest on a further run, with no atom moved. All the others leave it out.", "The hull is built from a list of measured and predicted phases of these elements, in the same method. Most of those were relaxed by a learned potential and then loosely by DFT, which in a few left the potential's cell as it was.", "In our tests the cohesive energies of 22 transition metals missed by 0.4 eV per atom on average, and a compound carries its elements' errors in proportion.", "The states at the Fermi level are averaged over about 0.1 eV.", "A label such as Hf1 counts that element's sites, in the structure's order.", "The formation energy is relative to hcp Hf and trigonal Te."], "caution": "Some of these results are doubtful; see the notes after them.", "values": {"formation_energy_eV_per_atom": -0.564, "energy_above_hull_meV_per_atom": 18, "cohesive_energy_eV_per_atom": 5.56, "band_gap_eV": 0.0, "states_at_fermi_level_per_eV_per_atom": 0.59, "unenhanced_sommerfeld_coefficient_mJ_per_K2_per_mol_of_atoms": 1.4, "density_g_per_cm3": 11.15, "volume_Å3_per_atom": 24.05, "magnetic_order": "none", "formation_energy_with_spin_orbit_eV_per_atom": -0.559, "band_gap_with_spin_orbit_eV": 0.0, "states_at_fermi_level_with_spin_orbit_per_eV_per_atom": 0.6, "dimensions_of_bonding": 3, "is_polar": false, "nearest_neighbours_Å": {"Hf–Te": 2.9, "Hf–Hf": 3.01}, "neighbours": {"Hf1": "2 Te at 2.94 Å and 11 Hf at 3.01 to 3.75 Å", "Hf2": "5 Te (3 at 2.90 and 2 at 2.91 Å) and 8 Hf at 3.23 to 3.75 Å", "Hf3": "12 Hf (9 at 3.01 to 3.23 and 3 at 3.71 to 3.75 Å) and 2 Te at 3.13 and 3.14 Å", "Hf4": "3 Te (2 at 2.92 and 1 at 3.01 Å) and 10 Hf at 3.01 to 3.75 Å", "Te1": "6 Hf (3 at 2.90, 2 at 2.92 and 1 at 3.13 Å)", "Te2": "6 Hf at 2.91 to 3.14 Å"}, "lowest_mixture_of_other_formulas": [{"formula": "Hf3Te2", "space_group": "I4/mmm", "share_of_atoms": 0.833, "formation_energy_eV_per_atom": -0.698, "structure_is_from": "the Materials Project"}, {"formula": "Hf", "share_of_atoms": 0.167}], "energy_above_that_mixture_meV_per_atom": 18}, "structure": {"cell": {"a": 15.244, "b": 3.751, "c": 10.094, "beta": 90.49}, "sites": [["Hf", "4i", 0.0882, 0, 0.4239], ["Hf", "4i", 0.2209, 0, 0.1267], ["Hf", "4i", 0.2502, 0, 0.6164], ["Hf", "4i", 0.4106, 0, 0.3425], ["Te", "4i", 0.1338, 0, 0.8699], ["Te", "4i", 0.4169, 0, 0.8007]], "relaxed_in": "r²SCAN", "before_relaxation": {"source": "a calculated one from the Materials Project", "space_group": "C2/m", "cell": {"a": 15.239, "b": 3.744, "c": 10.087, "beta": 90.35}, "sites": [["Hf", "4i", 0.0883, 0, 0.4246], ["Hf", "4i", 0.2211, 0, 0.1266], ["Hf", "4i", 0.2502, 0, 0.6162], ["Hf", "4i", 0.4104, 0, 0.3422], ["Te", "4i", 0.1335, 0, 0.8701], ["Te", "4i", 0.4165, 0, 0.8]]}}, "notes_on_the_results": {"notes": ["Learned potentials relaxed some other structures of this formula and put them higher, and DFT didn't calculate them, so one may still be lower.", "No lower state came from starting with parallel or opposed spins."]}, "run_times": {"relaxation_and_ground_state": ["r²SCAN single point, 3 runs (12 atoms): from 33 s (120 k-points, light settings) to 60 s (40 k-points, spin-polarised) on 4 vCPUs (AMD EPYC), summing to 2.1 min.", "r²SCAN single point, 9 runs: from 21 s (12 atoms, 120 k-points, spin-polarised, light settings) to 2.5 min (24 atoms, 60 k-points, spin-polarised, light settings) on 16 vCPUs (AMD EPYC), summing to 11 min.", "r²SCAN relaxation (12 atoms, 144 k-points, 11 steps): 2.3 min on 16 vCPUs (AMD EPYC).", "r²SCAN single point with band energies (12 atoms, 180 k-points, bands at 236 k-points): 74 s on 16 vCPUs (AMD EPYC).", "r²SCAN single point with density of states (12 atoms, 81 k-points, 648-point k-mesh for the density of states): 17 s on 16 vCPUs (AMD EPYC).", "r²SCAN+SOC single point with density of states (12 atoms, 81 k-points, 648-point k-mesh for the density of states): 8.5 min on 16 vCPUs (AMD EPYC).", "Together these used 6.4 vCPU-hours."]}}